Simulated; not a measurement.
{"formula": "ZnCoON", "space_group": "P4/nmm", "property": "magnetic ground state among collinear orders", "method": {"name": "r²SCAN", "program": "dft", "known_error": "On insulators without a U in our tests, it told rightly whether a magnet has a net moment or is an antiferromagnet in 124 of 135, missed measured ordered moments by 0.4 μB on average, and gave an order to 9 of 22 that really have none. Its competing phases and elements may have used one too. Put on one zero, their energies agreed within 0.13 meV per atom in nine of ten, but about one magnetic run in fifty ended in another state."}, "notes": ["The moments are spins alone, and a site's is that within a sphere whose radius is about 0.4 of its atom's shortest bond."], "caution": "Some of these results are doubtful; see the notes after them.", "values": {"magnetic_order": "antiferromagnetic", "kind_of_order_is_decided_in_this_method": false, "net_moment_μB_per_formula_unit": 0.0, "site_moments_μB": {"Co": [2.6, -2.6], "N": [0.23, -0.23]}, "list_of_orders": [{"order": "the ground state's order (spins opposed in half of the Co–Co pairs at 3.04 Å, all at 3.75 Å, half at 5.96 Å and none at 6.83 Å)", "energy_meV_per_magnetic_atom": -273}, {"order": "spins opposed in half of the Co–Co pairs at 3.04 Å, all at 3.75 Å, half at 5.96 Å and all at 6.83 Å", "energy_meV_per_magnetic_atom": -271}, {"order": "spins opposed in half of the Co–Co pairs at 3.04 Å, half at 3.75 Å, half at 5.96 Å and all at 6.83 Å", "energy_meV_per_magnetic_atom": -172}, {"order": "spins opposed in half of the Co–Co pairs at 3.04 Å, half at 3.75 Å, half at 5.96 Å and none at 6.83 Å", "energy_meV_per_magnetic_atom": -172}, {"order": "spins opposed in all of the Co–Co pairs at 3.04 Å, none at 3.75 Å, all at 5.96 Å and none at 6.83 Å", "energy_meV_per_magnetic_atom": -31}, {"order": "parallel spins", "energy_meV_per_magnetic_atom": 0}]}, "structure": {"origin_choice": 2, "cell": {"a": 3.719, "c": 6.844}, "sites": [["Zn", "2a", 0.75, 0.25, 0], ["Co", "2c", 0.25, 0.25, 0.3964], ["O", "2b", 0.75, 0.25, 0.5], ["N", "2c", 0.25, 0.25, 0.1281]], "relaxed_in": "r²SCAN", "starting_structure": "a calculated one from the Open Quantum Materials Database"}, "ground_state": {"method": "r²SCAN", "program": "dft", "energy_above_hull_meV_per_atom": 366}, "notes_on_the_results": {"notes": ["By their coarse meshes of k-points, the list's energies can be several meV off.", "The magnetic order is undecided, since the states that were compared may fill their orbitals differently. The values are for the one that ends lowest. Spins are opposed in half of the Co–Co pairs at 2.99 Å and in all at 3.72 Å. The spins form alternating (110) layers, 2.6 Å apart.", "This is the lowest state found from nine collinear starts. The list's distances and energies, per Co, are from rougher runs with fewer k-points, on the structure relaxed from parallel spins. With the two compared states relaxed and with the full k-points, this state lies 294 meV per Co below parallel spins. The list leaves out further states, from −63 up.", "This order drops a symmetry axis through the Co ions, whose partly filled d level can then take a filling of its orbitals that parallel spins may have missed. So its difference from parallel spins may not be a coupling of the spins, and the order is in doubt.", "Without a U, the gap in r²SCAN of a compound with moments on an open d shell can be several times too narrow."]}}